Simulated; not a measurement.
{"formula": "LaOs4Sb12", "space_group": "Im-3", "property": "relaxed structure and ground state", "method": {"name": "revPBE+D3", "program": "dft", "in_general": "The crystal is relaxed with density functional theory in a plane-wave PAW code, using revPBE+D3, with spin. That is revPBE, a GGA functional, with the D3(BJ) correction for dispersion forces. DFT starts from a learned potential's guess (PET-MAD or PET-OMat) where that lies near the starting structure, and from the starting structure too where the guess goes far. A few collinear magnetic orders are tried wherever a moment survives, and the relaxation keeps the starting symmetry unless such an order lowers it. All this is at 0 K, for perfectly ordered crystals, without zero-point energy, spin–orbit coupling or a Hubbard U."}, "structure": {"cell": {"a": 9.267}, "sites": [["La", "2a", 0, 0, 0], ["Os", "8c", 0.25, 0.25, 0.25], ["Sb", "24g", 0, 0.1566, 0.3418]], "relaxed_in": "revPBE+D3", "starting_structure": "a calculated one from the Materials Project", "before_relaxation": {"space_group": "Im-3", "cell": {"a": 9.366}, "sites": [["La", "2a", 0, 0, 0], ["Os", "8c", 0.25, 0.25, 0.25], ["Sb", "24g", 0, 0.1574, 0.3404]]}}, "values": {"volume_Å3_per_atom": 23.41, "density_g_per_cm3": 9.85, "formation_energy_eV_per_atom": -0.228, "band_gap_eV": 0.0, "magnetic_order": "none"}, "notes_on_the_results": {"notes": ["Relaxed LaOs₄Sb₁₂: space group Im-3, 17 atoms in the primitive cell, 23.41 Å³ per atom, 9.85 g/cm³", "Neighbours: La has 12 Sb at 3.48 Å [distorted icosahedron]. Os has 6 Sb at 2.62 Å [octahedron, angles 84 to 96°]. Sb has 2 Os at 2.62 Å (125° apart), 2 Sb at 2.90 and 2.93 Å and 1 La at 3.48 Å.", "Formation energy: −0.228 eV per atom, from double hcp La (space group P6_3/mmc), hcp Os (space group P6_3/mmc) and rhombohedral Sb (space group R-3m).", "Magnetism: no moments survive from a start with parallel spins.", "Band gap (revPBE+D3): none, so it is a metal. Its Fermi level lies about 0.6 eV below a gap of about 0.6 eV, with 1 hole between them for every 17 atoms. The density of states at the Fermi level, averaged over about 0.1 eV, is 0.55 per eV per atom."]}, "run_times": {"this_calculation": ["revPBE+D3 single point, 4 runs (17 atoms): from 6 s (5×5×5 k-mesh, light settings) to 13 s (6×6×6 k-mesh) on 4 vCPUs (AMD EPYC), summing to 38 s.", "revPBE+D3 relaxation (17 atoms, 5×5×5 k-mesh, 5 steps): 11 s on 16 vCPUs (Intel Xeon).", "revPBE+D3 single point with band energies (17 atoms, 5×5×5 k-mesh, bands at 35 k-points): 15 s on 4 vCPUs (AMD EPYC).", "s-dftd3, D3 dispersion energies at several volumes (17 atoms): 1 s on 4 vCPUs (AMD EPYC).", "Together these used 6.5 vCPU-minutes."]}}